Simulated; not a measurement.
{"formula": "C16H12N2S2", "space_group": "P2_1/m", "property": "orbital make-up of the electronic states", "method": {"name": "r²SCAN+rVV10, with Löwdin's projections of the states", "program": "our DFT code", "known_error": "In our tests on 61 crystals, our DFT code and VASP agreed within 0.05 eV on a centre and 1 point on a share nine times in ten, but another choice of orbitals often changes a share by 10 to 60% of itself, and typically moves a centre by 0.1 eV, or by 0.3 for an early metal's d and 0.7 for a metal's p."}, "notes": ["Our DFT code projects the states on free atoms' orbitals, made orthogonal by Löwdin's method, and our own script averages over energy, so counts and shares are approximate.", "A shell's centre is the mean energy of the middle 80% of its filled states, over all its element's atoms, and its marks are the means around their 10% and 90% points. Its count includes its share of the bonds, so a formally empty shell has one too.", "What a shell has below the lowest energy that is counted, as in the 2s bands of N, O and F, is left out, so its count can be short.", "Energies are from the valence-band top, and states are counted down to −12 eV. A shell may have gaps between its marks, so its centre is a mean and needn't be a level. Weight in a distant band can pull a mark far out, and the centre too.", "The shares of the highest filled and the lowest empty state are means over any states that are degenerate with them. Those within 0.3 eV can differ, since a flatter band nearby can outweigh that state.", "The rest of the states lies in shells that aren't named, such as most elements' outer s, or in no orbital, as between the atoms."], "caution": "The crystal's structure or ground state is in some doubt; see the notes after the results.", "values": {"filled_shells": {"C 2p": {"electrons_per_atom": 2.8, "centre_eV": -5.25, "lower_mark_eV": -9.5, "upper_mark_eV": -1.6}, "H 1s": {"electrons_per_atom": 0.7, "centre_eV": -6.02, "lower_mark_eV": -9.9, "upper_mark_eV": -3.5}, "N 2p": {"electrons_per_atom": 3.3, "centre_eV": -3.93, "lower_mark_eV": -9.5, "upper_mark_eV": -0.6}, "S 3p": {"electrons_per_atom": 3.9, "centre_eV": -3.13, "lower_mark_eV": -6.8, "upper_mark_eV": -0.4}}, "shares_within_0.3_eV_of_the_valence_band_top_percent": {"S 3p": 51, "C 2p": 30, "N 2p": 15, "H 1s": 3, "the rest": 1}, "shares_within_0.3_eV_of_the_conduction_band_bottom_percent": {"C 2p": 80, "N 2p": 17, "S 3p": 1, "the rest": 2}, "shares_of_the_highest_filled_state_percent": {"S 3p": 41, "C 2p": 41, "N 2p": 14, "H 1s": 2, "the rest": 1}, "shares_of_the_lowest_empty_state_percent": {"C 2p": 79, "N 2p": 17, "S 3p": 1, "the rest": 3}}, "structure": {"cell": {"a": 5.174, "b": 18.167, "c": 7.015, "beta": 110.22}, "sites": [["C", "2e", -0.003, 0.25, 0.2292], ["C", "2e", 0.8648, 0.25, 0.372], ["C", "4f", 0.0115, 0.1183, 0.215], ["C", "4f", 0.0721, 0.1856, 0.1485], ["C", "4f", 0.1201, 0.6172, 0.6386], ["C", "4f", 0.1938, 0.6805, 0.5613], ["C", "4f", 0.2059, 0.2113, 0.0085], ["C", "4f", 0.3345, 0.1758, 0.8879], ["C", "4f", 0.4668, 0.5625, 0.2819], ["H", "4f", 0.0597, 0.0666, 0.1577], ["H", "4f", 0.1621, 0.5641, 0.5847], ["H", "4f", 0.2954, 0.6786, 0.4493], ["H", "4f", 0.2617, 0.5865, 0.2193], ["H", "4f", 0.4251, 0.0848, 0.5673], ["H", "4f", 0.4514, 0.5028, 0.2877], ["N", "4f", 0.4558, 0.2133, 0.7781], ["S", "4f", 0.34, 0.0796, 0.8824]], "relaxed_in": "r²SCAN+rVV10", "starting_structure": "a measured one from the Crystallography Open Database"}, "ground_state": {"method": "r²SCAN+rVV10", "program": "our DFT code", "energy_above_hull_meV_per_atom": 219, "magnetic_order": "none"}, "notes_on_the_results": {"notes": ["The remaining notes are on the crystal's structure and ground state.", "In our tests on crystals of molecules, so narrow a gap in r²SCAN+rVV10 was typically 25 to 40% narrower than HSE06's, which may itself be too narrow."]}, "run_times": {"this_property": ["Our DFT code, r²SCAN+rVV10 single point with density of states (64 atoms, 60 k-points, 324-point k-mesh for the density of states): 1.7 min on 16 vCPUs (AMD EPYC)."]}}